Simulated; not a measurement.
{"formula": "CrNi2Pd6", "space_group": "Fmmm", "property": "plasma frequency and Fermi velocity", "method": {"name": "r²SCAN", "program": "The DFT code and BoltzTraP2 26.3.1", "known_error": "In our tests on 28 metals, its plasma frequencies missed the measured ones by 13% in the median and were mostly too high, most of all in the magnets Fe and FeSn, at 1.7 and 2.6 times the measured."}, "notes": ["BoltzTraP2 interpolated the bands from 5040 irreducible k-points. The sums over the Fermi surface are at 300 K, without spin–orbit coupling. The plasma frequency is Drude's, unscreened. All electrons are taken to have one mean free path λ, which isn't calculated. Correlations that make electrons heavier are left out.", "These are the figures of the magnetic order that is given, and can change much with that order.", "The remaining notes are on the crystal's structure and ground state.", "r²SCAN puts the magnetic metals Cr, Fe and Co too low in energy beside many of their compounds, so one that has been made can seem unstable, most of all where that element is among its competing phases.", "r²SCAN can give a metal moments that are too large, or that the real one lacks, and can choose the wrong order."], "structure": {"cell": {"a": 3.896, "b": 11.026, "c": 11.662}, "sites": [["Cr", "4a", 0, 0, 0], ["Ni", "8i", 0, 0, 0.3304], ["Pd", "8h", 0, 0.3421, 0], ["Pd", "16m", 0, 0.157, 0.1672]], "relaxed_in": "r²SCAN", "starting_structure": "a calculated one from the Alexandria database"}, "values": {"plasma_frequency_eV": 5.64, "rms_fermi_velocity_1e5_m_per_s": 4.44, "resistivity_times_mean_free_path_1e-16_ohm_m2": 8.35, "lowest_plasma_frequency_eV": 5.47, "highest_plasma_frequency_eV": 5.88, "resistivity_times_mean_free_path_along_best_axis_1e-16_ohm_m2": 7.63, "resistivity_times_mean_free_path_along_worst_axis_1e-16_ohm_m2": 9.66, "spin_polarisation_of_current_percent": -10}, "ground_state": {"method": "r²SCAN", "program": "dft", "energy_above_hull_meV_per_atom": 22, "magnetic_order": "ferrimagnetic"}, "notes_on_the_results": {"notes": ["The plasma frequency is 5.88 eV along c, 5.58 along a and 5.47 along b, with a root mean square of 5.64.", "The resistivity times λ is 7.63 × 10⁻¹⁶ Ω m² along c, 8.02 along a and 9.66 along b, with a harmonic mean of 8.35.", "The mean plasma frequency is 3.79 eV for the majority spin and 4.18 eV for the minority spin, which add in squares. In these sums the two spins have 0.72 and 0.14 states per eV and atom, with root-mean-square velocities of 3.27 and 8.02 × 10⁵ m/s. With one relaxation time, the current's spin polarisation is 10%, in favour of the minority spin."]}, "run_times": {"this_property": ["r²SCAN single point with band energies, 25 runs (9 atoms, 648 k-points, spin-polarised): from 20 s (bands at 259 k-points) to 34 s (bands at 320 k-points) on 16 vCPUs (AMD EPYC), summing to 11 min.", "BoltzTraP2, band interpolation and Boltzmann transport, 4 runs (9 atoms, 18 bands): from 16 s (259 irreducible k-points) to 38 s (1,781 irreducible k-points) on 4 vCPUs (AMD EPYC), summing to 97 s.", "BoltzTraP2, band interpolation and Boltzmann transport (9 atoms, 18 bands, 5,040 irreducible k-points): 1.8 min on 32 vCPUs (AMD EPYC).", "Together these used 4.0 vCPU-hours."]}}